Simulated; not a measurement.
{"formula": "Sc2HfCo3", "space_group": "P4/mmm", "property": "phonon-limited electrical resistivity", "method": {"name": "An attempt at harmonic phonons and their coupling to each spin's electrons by linear response in PBEsol, without spin–orbit coupling, and then at the Boltzmann equation with the spins held as they came out, whose result our own script scales to the converged plasma energies", "program": "dft"}, "notes": ["Magnons and disorder of the spins are left out. They add to the resistivity and mix the two spins' currents, the more so the nearer the ordering temperature is, which isn't calculated here.", "These numbers are for spins that are held in order, which can itself make directions differ. If the real crystal orders only below 300 K, or not at all, then at 300 K its current isn't polarised, and any disordered moments may scatter more than the phonons do.", "It's in PBEsol since we don't run r²SCAN's linear response on magnets.", "The remaining notes are on the crystal's structure and ground state.", "r²SCAN can give a metal moments that are too large, or that the real one lacks, and can choose the wrong order."], "caution": "Some of these results are doubtful; see the notes after them.", "structure": {"cell": {"a": 3.148, "c": 9.464}, "sites": [["Sc", "2g", 0, 0, 0.3355], ["Hf", "1a", 0, 0, 0], ["Co", "1d", 0.5, 0.5, 0.5], ["Co", "2h", 0.5, 0.5, 0.1599]], "relaxed_in": "r²SCAN", "starting_structure": "a calculated one from the Open Quantum Materials Database"}, "values": {"resistivity_300K_microohm_cm": null}, "ground_state": {"method": "r²SCAN", "program": "dft", "energy_above_hull_meV_per_atom": 0, "magnetic_order": "ferromagnetic"}, "notes_on_the_results": {"notes": ["No value is given. PBEsol loses or turns 57% of its moments, so the response would be of another state than the ground state's. Either state may be the real one.", "The run's numbers follow all the same. They may be far off.", "The DFT code relaxed the crystal again in PBEsol, starting from the ground state's magnetic order, where its volume is 5.1% smaller. The moments within its atoms' spheres are 60% below the ground state's, and its net moment is 1.05 μB per formula unit, against the ground state's 1.29. Linear response gave its harmonic phonons and their coupling to each spin's electrons, on a mesh that stands for a supercell 12 Å wide.", "With the spins held as they came out, the Boltzmann equation gives a perfect crystal 8.54 μΩ cm from phonons at 300 K, as the inverse of its mean conductivity. It is 8.38 in the plane of a and b, and 8.87 along c. The mean free path, weighted by the current, is 22.1 nm.", "Carriers, in PBEsol: those of the majority spin have a plasma energy of 4.05 eV and 0.32 states per eV per atom, with λ = 0.18 and λ_tr = 0.21. Those of the minority have a plasma energy of 1.84 eV and 0.19 states per eV per atom, with λ = 0.068 and λ_tr = 0.066. λ_tr counts each collision by how much it turns the current.", "By Ziman's formula, each spin's conductivity goes as its plasma energy squared over λ_tr. If only phonons scatter, and no collision flips a spin, the current's spin polarisation is then +22% in the mean over directions, and runs from +10% to +27% with the direction.", "By Drude's formula, the resistivity is scaled from the plasma energies on the Fermi surface's mesh to the converged ones. On half as many points along each axis of that mesh, it differs by up to 4%. For a spin that carries much of the current, the density of states on the mesh for the Fermi surface is 8% below the converged one, so λ is probably about as much too low. The phonons' own mesh wasn't refined. At q = (0, 0, 0.5), q = (0.5, 0, 0.5) and q = (0.5, 0.5, 0.5) in the reciprocal axes of the cell that is given, where a distortion would double the primitive cell, the phonons are merely interpolated, so an instability there could be missed."], "on_the_method": {"known_error": "It leaves out magnons and disorder of the spins, and in our tests it gave 0.24 to 0.79 times the measured resistivities of seven magnets that are ordered at 300 K, and Fe's current a polarisation of 21%, against 77% measured in a film (arXiv:2412.20531). Those runs had passed the checks that this one failed."}}, "run_times": {"this_property": ["PBEsol single point, 2 runs (6 atoms, spin-polarised): 3 s (100 k-points) and 9 s (968 k-points) on 4 vCPUs (AMD EPYC).", "PBEsol relaxation (6 atoms, 392 k-points, spin-polarised, 6 steps): 12 s on 4 vCPUs (AMD EPYC).", "PBEsol DFPT electron–phonon coupling with its ground state and Boltzmann resistivity (6 atoms, 432 k-points, 16-point q-mesh, 8,192-point fine k- and q-mesh, spin-polarised): 11 min on 60 vCPUs (Intel Xeon).", "Together these used 11 vCPU-hours."]}}